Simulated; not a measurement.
{"formula": "UAs2O6", "space_group": "C2/m", "property": "band gap", "method": {"name": "HSE06, without phonons or spin–orbit coupling, but for the values that name the coupling", "program": "dft", "known_error": ""}, "notes": ["The change that spin–orbit coupling makes to the gap is from HSE06 made self-consistent with it.", "Coordinates of k are in the reciprocal axes of the conventional cell."], "structure": {"cell": {"a": 12.919, "b": 3.976, "c": 4.884, "beta": 102.12}, "sites": [["U", "2a", 0, 0, 0], ["As", "4i", 0.3019, 0, 0.2338], ["O", "4i", 0.0845, 0, 0.3422], ["O", "4i", 0.2047, 0, 0.8958], ["O", "4i", 0.4232, 0, 0.1242]], "relaxed_in": "r²SCAN+rVV10", "starting_structure": "a calculated one, made by putting other elements into a structure from the Materials Project or the Crystallography Open Database and relaxing it with the learned potential PET-OMat"}, "values": {"band_gap_eV": 3.08, "gap_type": "indirect, but nearly direct", "valence_top_at": "Γ", "conduction_bottom_at": "zone-boundary point k = (0.5, 0.5, 0)", "least_direct_gap_eV": 3.1, "least_direct_gap_at": "Γ", "band_gap_with_spin_orbit_eV": 2.9, "gap_type_with_spin_orbit": "indirect", "least_direct_gap_with_spin_orbit_eV": 2.97}, "ground_state": {"method": "r²SCAN+rVV10", "program": "dft", "energy_above_hull_meV_per_atom": 23, "band_gap_eV": 1.78, "band_gap_with_spin_orbit_eV": 1.59, "magnetic_order": "none"}, "notes_on_the_results": {"notes": ["A uranyl group also absorbs light from about 2.5 eV (Skrodzki et al., 2018, Sci. Rep. 8, 11629), by an excitation within the group, which a band gap leaves out."]}, "run_times": {"this_property": ["HSE06 single point with band energies, 2 runs (9 atoms): 33 s (100 k-points, bands at 4 k-points) and 35 s (36 k-points, bands at 2 k-points) on 16 vCPUs (AMD EPYC).", "HSE06+SOC single point with band energies (9 atoms, 36 k-points, bands at 2 k-points): 88 s on 16 vCPUs (AMD EPYC).", "Together these used 42 vCPU-minutes."]}}